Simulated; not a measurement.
{"subject": "Diffusion of one Cu adatom on Ru(0001) under 1.5% of biaxial tension", "series": ["Adatoms on Ru(0001) under 1.5% of biaxial tension, in which the adatom changes", "Cu adatoms on Ru(0001), under strain, in which the biaxial strain changes"], "substrate": "The cell has Ru₆₄ and one adatom, in 10.95 × 10.95 Å at 60°, and is 21.9 Å high. It was cut from the hcp crystal (a = 2.697 Å in r²SCAN+rVV10, and r²SCAN+rVV10's c/a of 1.577), with close-packed rows along x, and its lowest 32 atoms are held. The clean slab was relaxed in each semilocal method, also from one random shake, which found nothing lower by over 0.02 eV. No other reconstruction was tried, whatever the real face does.", "method": {"r²SCAN+rVV10": "Plane-wave PAW in the DFT code, with a cutoff of 450 eV (the middle of a smooth one), 3 × 3 k-points centred on Γ, Gaussian smearing of 0.15 eV extrapolated to zero, and a dipole correction. Sites and saddles were run without spin, unless a test of each found a lower magnetic state. Each site and saddle is converged to 0.03 eV/Å on DFT's own forces, and each saddle's DFT curvature along its path is negative or nearly zero, unless a doubt says otherwise. Forces had an SCF tolerance of 1e-6 eV an atom, which is looser than the default. Each energy had the default, and the program's search for lower electronic states.", "PBEsol": "Converged in the same way at its own lattice constant (-0.2%), with a cutoff of 420 eV. Its points began at r²SCAN+rVV10's, and it had no search of its own for other sites or paths.", "RPBE": "Converged in the same way at its own lattice constant (+1.4%), with a cutoff of 420 eV. Its points began at r²SCAN+rVV10's, and it had no search of its own for other sites or paths.", "search": "The learned potential PET-MAD-S v1.6.0, corrected to this case's 11 r²SCAN+rVV10 points, proposed the structures. From 6 unlike places it found 2 sites and traced 2 paths between sites, and 4 exchanges with one surface atom, of which DFT followed the lowest if it came within about 0.6 eV of the hops. Every energy here is DFT's, but which sites a saddle joins, and the stability of each point in other directions, rest on that corrected potential. An exchange that DFT didn't follow can still end far below the adatom's lowest site.", "left_out": "The energies have no zero-point or thermal part, and no spin–orbit coupling. The cell is neutral, and the surface has no defects but those named."}, "known_errors": ["No measurement on a strained, capped, alloyed or partly covered metal was compared. Against 87 measured barriers on flat faces, mostly of metals, r²SCAN+rVV10's median error is 26% (0.08 eV), more often too high than too low, which misses our mark of 20%. Between cases that share an adatom or a substrate and differ by over 0.1 eV, it has the right order in 169 of 186 pairs, with a mean error of 47% of the mean difference. The measurements have errors too, and those of different laboratories sometimes differ severalfold. On the 67 that all three have, the median errors are 25% in r²SCAN+rVV10, 26% in PBEsol and 19% in RPBE.", "Against 26 measured adsorption energies of metal atoms, nearly all on metals, r²SCAN+rVV10's median error is 26% (0.53 eV; always guessing the measured median gives 15%), and it binds too strongly in 21. That misses our mark of 10%.", "A harder search from other starts, begun on another potential, was made for 24 random cases of this sort. It changed none of 31 barriers by over 0.03 eV, and 2 more had a value in only one of the searches. Rearranged structures are only met by chance, and it met one over 0.1 eV below the usual search's lowest in 1 of those cases. In one its lowest site was 1.6 eV (20%) higher.", "In 15 random cases on flat metals, two more layers with a finer k-mesh and more vacuum changed barriers by a mean of 0.01 eV (2% of their mean size) and at most 0.03 eV, and adsorption energies by a mean of 0.04 eV (1% or less of their mean size) and at most 0.14 eV. In 1 case the larger cell gave no barrier. In one more the two cells' lowest sites were unlike structures, 2.8 eV apart.", "In 11 random cases on flat metals, a wider cell changed barriers by a mean of 0.01 eV (3% of their mean size) and at most 0.07 eV, and adsorption energies by a mean of 0.04 eV (1% of their mean size) and at most 0.11 eV. In one more the two cells' lowest sites were unlike structures, 1.1 eV apart."], "meanings": "An adsorption energy is from the clean slab and the free atom, and is negative where the atom binds. A barrier for hopping is the highest saddle on the lowest route that was found from the adatom's lowest site to a copy of it, less that site's energy. A structure counts as rearranged, and not as a site, if an atom of the slab has left its place, or if the adatom lies over 2 Å below where it would touch the slab from above (by covalent radii).", "doubts": ["Some of these results are doubtful; see the notes after them."], "energies_eV": {"barrier for hopping, in the easiest direction": {"r²SCAN+rVV10": 0.137, "PBEsol": 0.139, "RPBE": 0.108}, "adsorption energy": {"r²SCAN+rVV10": -3.673, "PBEsol": -3.651, "RPBE": -2.808}}, "agreement_between_methods": ["The barrier for hopping spans 0.031 eV among these 3 methods, or 24% of their mean size.", "The adsorption energy spans 0.865 eV among these 3 methods, or 26% of their mean size.", "They agree on the sign of each energy that more than one of them gives."], "rates_per_second": {"about": "At 25, 100, 250 and 400 °C, for crossing one copy of that saddle from the site that its barrier counts from, by transition-state theory with no tunnelling or recrossing. Every method takes r²SCAN+rVV10's prefactors, which treat the adatom alone, on a held slab, as a quantum harmonic oscillator. The prefactors haven't been checked against measurements, and an error of 0.1 eV in a barrier changes a rate 49-fold at 25 °C and 5.6-fold at 400 °C.", "hopping, in the easiest direction": {"prefactor": "2.2e12, 2.2e12, 2.2e12, 2.2e12 (from vibrations of 2.7, 2.7 and 5.6 THz at the site, and 3.3 and 5.7 THz across the saddle)", "note": "The barrier is under 3 kT from 250 °C in RPBE, and from 400 °C in r²SCAN+rVV10 and PBEsol. The motion is then no longer by separate hops, and the rate is only a scale.", "r²SCAN+rVV10": "1.0e10, 3.1e10, 1.0e11, 2.0e11", "PBEsol": "9.7e9, 2.9e10, 9.9e10, 2.0e11", "RPBE": "3.2e10, 7.5e10, 2.0e11, 3.4e11", "fastest_over_slowest": "3.3, 2.6, 2, 1.7"}}, "routes_in_r²SCAN+rVV10": {"barrier for hopping, in the easiest direction": "Routes of this height span the whole plane. On the corrected potential one of them has 2 moves, of 1.6 and 1.6 Å, and advances by (1.4, -2.4) Å."}, "sites_and_saddles_in_r²SCAN+rVV10": {"lowest site": {"place": "an hcp hollow (above an atom of the second layer)", "nearest_neighbours_A": "3 Ru at 2.49", "height_over_the_clean_slab's_outermost_atom_A": 1.88, "most_displaced_atom_of_the_slab": "Ru, by 0.07 Å", "adatom's_Bader_charge_e": 0.05, "adatom's_Hirshfeld_moment_muB": 0.0, "change_in_the_work_function_eV": -0.26, "atoms_around_the_adatom_A": "Cu 0.00 0.00 0.00; Ru -1.42 -0.82 -1.87; Ru 0.00 1.65 -1.87; Ru 1.43 -0.82 -1.87; Ru -2.74 1.58 -1.87; Ru 0.00 -3.16 -1.87; Ru 2.74 1.58 -1.87; Ru 0.00 0.00 -3.90"}, "saddle of the hop": {"energy_over_the_lowest_site_eV": 0.137, "place": "a bridge", "nearest_neighbours_A": "2 Ru at 2.43", "height_over_the_clean_slab's_outermost_atom_A": 1.95, "most_displaced_atom_of_the_slab": "Ru, by 0.07 Å", "adatom's_Bader_charge_e": 0.06, "adatom's_Hirshfeld_moment_muB": 0.0, "change_in_the_work_function_eV": -0.3, "adatom's_rough_share_of_the_motion_along_the_path": 0.99, "atoms_around_the_adatom_A": "Cu 0.00 0.00 0.00; Ru 0.78 1.21 -1.96; Ru -0.66 -1.28 -1.96; Ru -1.96 1.13 -1.92; Ru 2.10 -1.21 -1.93; Ru -0.62 3.52 -1.95; Ru -3.35 -1.22 -1.95; Ru 0.75 -0.43 -3.98; Ru 3.50 1.15 -1.95; Ru 0.75 -3.60 -1.95"}, "other site 1": {"energy_over_the_lowest_site_eV": 0.06, "place": "an fcc hollow (above no atom of the second layer)", "nearest_neighbours_A": "2 Ru at 2.51, 1 Ru at 2.52", "height_over_the_clean_slab's_outermost_atom_A": 1.93, "most_displaced_atom_of_the_slab": "Ru, by 0.04 Å", "adatom's_Bader_charge_e": 0.06, "adatom's_Hirshfeld_moment_muB": 0.0, "change_in_the_work_function_eV": -0.3, "atoms_around_the_adatom_A": "Cu 0.00 0.00 0.00; Ru 1.40 0.81 -1.93; Ru -1.40 0.81 -1.93; Ru 0.00 -1.62 -1.93; Ru 0.00 3.15 -1.93; Ru 2.73 -1.58 -1.93; Ru -2.73 -1.58 -1.93"}}, "clean_surface": {"work_function_eV": {"r²SCAN+rVV10": 5.08, "PBEsol": 5.12, "RPBE": 4.78}, "top_layer's_d_band_centre_from_the_Fermi_level_eV": {"r²SCAN+rVV10": {"Ru": -1.52}}}, "free_atom": {"moment_muB": {"r²SCAN+rVV10": 1.0, "PBEsol": 1.0, "RPBE": 1.0}}, "notes_on_the_results": {"doubts": ["For the other site 1, the program warned in r²SCAN+rVV10 that it couldn't rule out a lower magnetic state."]}, "run_times": ["r²SCAN+rVV10 relaxation of a bulk metal in the DFT code (2 atoms): 12 s on 8 vCPUs (AMD EPYC).", "r²SCAN+rVV10 relaxation of a clean slab (64 atoms): 827 s on 16 vCPUs (AMD EPYC).", "search for sites and paths on the learned potential PET-MAD-S v1.6.0 (65 atoms): 122 s on 8 vCPUs (Intel Xeon).", "r²SCAN+rVV10 single points that steer the search in the DFT code, 2 runs (65 atoms): 97 to 140 s each on 16 vCPUs (AMD EPYC, Intel Xeon).", "search for sites and paths on the learned potential PET-MAD-S v1.6.0, corrected to the DFT points so far, 2 runs (65 atoms): 212 to 242 s each on 8 vCPUs (AMD EPYC).", "r²SCAN+rVV10 points that settle a minimum, and its search for lower states, in the DFT code, 2 runs (65 atoms): 1,507 to 2,133 s each on 16 vCPUs (Intel Xeon).", "r²SCAN+rVV10 points that settle a saddle, and its search for lower states, in the DFT code (65 atoms): 1,528 s on 16 vCPUs (AMD EPYC).", "r²SCAN+rVV10 single point of a clean slab, with the search for lower states, in the DFT code (64 atoms): 818 s on 16 vCPUs (AMD EPYC).", "r²SCAN+rVV10 states of a free atom in the DFT code (1 atoms): 31 s on 8 vCPUs (AMD EPYC).", "r²SCAN+rVV10 single points for the adatom's vibrations in the DFT code, 2 runs (65 atoms): 206 to 610 s each on 16 vCPUs (AMD EPYC, AMD EPYC 9755).", "PBEsol relaxation of a bulk metal in the DFT code (2 atoms): 8 s on 8 vCPUs (AMD EPYC).", "PBEsol relaxation of a clean slab, 2 runs (64 atoms): 13 to 172 s each on 16 vCPUs (AMD EPYC).", "PBEsol single point of a clean slab, with the search for lower states, in the DFT code (64 atoms): 170 s on 16 vCPUs (AMD EPYC).", "PBEsol states of a free atom in the DFT code (1 atoms): 11 s on 8 vCPUs (AMD EPYC).", "PBEsol points that settle a minimum, and its search for lower states, in the DFT code, 2 runs (65 atoms): 207 to 678 s each on 16 vCPUs (AMD EPYC, Intel Xeon).", "PBEsol points that settle a saddle, and its search for lower states, in the DFT code (65 atoms): 223 s on 16 vCPUs (AMD EPYC).", "RPBE relaxation of a bulk metal in the DFT code (2 atoms): 8 s on 8 vCPUs (AMD EPYC).", "RPBE relaxation of a clean slab, 2 runs (64 atoms): 19 to 198 s each on 16 vCPUs (AMD EPYC).", "RPBE single point of a clean slab, with the search for lower states, in the DFT code (64 atoms): 254 s on 16 vCPUs (AMD EPYC).", "RPBE states of a free atom in the DFT code (1 atoms): 11 s on 8 vCPUs (AMD EPYC).", "RPBE points that settle a minimum, and its search for lower states, in the DFT code, 2 runs (65 atoms): 412 to 442 s each on 16 vCPUs (Intel Xeon, Intel Xeon 6975P-C).", "RPBE points that settle a saddle, and its search for lower states, in the DFT code (65 atoms): 403 s on 16 vCPUs (AMD EPYC)."]}